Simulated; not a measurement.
{"formula": "Pd4InSb", "space_group": "Pnma", "property": "Bader charges", "method": {"name": "r²SCAN, with Bader's analysis of the density", "program": "our DFT code", "known_error": "In our tests on over 100 crystals, our DFT code's and VASP's mean charges of an element differed by 0.01 e in the median, and by about 0.3 e at most, in perchlorates, where our DFT code's match a calculation with all the electrons."}, "notes": ["Sites are numbered by element in the order of the structure's list, and are given only where an element's atoms differ by 0.05 e or more.", "A Bader charge is not an oxidation state: in a salt it's usually smaller, and in an alloy it also counts how the atoms share the space.", "Our own script averages the atoms' charges, and gives any maximum of the density on a bond between two like atoms of a non-metal or metalloid to those atoms.", "Electrons between the atoms, as in an electride, count as an atom's unless the density has a maximum there.", "The values leave out spin–orbit coupling."], "values": {"mean_charges_e": {"Pd": -0.31, "In": 0.67, "Sb": 0.57}, "charges_of_unlike_sites_e": {"Pd1": -0.3, "Pd2": -0.32, "Pd3": -0.27, "Pd4": -0.35}, "mean_basin_volumes_Å3": {"Pd": 17.5, "In": 16.0, "Sb": 17.0}}, "structure": {"cell": {"a": 7.307, "b": 3.31, "c": 17.064}, "sites": [["Pd", "4c", 0.0401, 0.25, 0.0668], ["Pd", "4c", 0.0508, 0.25, 0.7964], ["Pd", "4c", 0.1196, 0.25, 0.5595], ["Pd", "4c", 0.1177, 0.25, 0.3337], ["In", "4c", 0.2605, 0.25, 0.1902], ["Sb", "4c", 0.251, 0.25, 0.9402]], "relaxed_in": "r²SCAN", "starting_structure": "a calculated one from the Alexandria database"}, "ground_state": {"method": "r²SCAN", "program": "our DFT code", "energy_above_hull_meV_per_atom": 31, "magnetic_order": "none"}, "run_times": {"this_property": ["Our DFT code, r²SCAN single point with Bader charges (24 atoms, 220 k-points): 53 s on 16 vCPUs (Intel Xeon)."]}}